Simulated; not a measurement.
{"title": "First ligand exchange, on hydroxylated α-Al₂O₃(0001), with 15.3 bridging OH per nm²: BF₃ binds at O–H and loses F as HF", "sort": "first ligand exchange", "process": "Steps of this sort occur in a precursor's half-cycle of atomic layer deposition. These molecules and this surface are one of many combinations that were calculated for comparison, and need not be a working process.", "equation": "O–H* + BF₃ → O–BF₂* + HF", "notation": "A star marks what is bound to the surface.", "surface": "hydroxylated α-Al₂O₃(0001), with 15.3 bridging OH per nm²", "molecules": ["BF₃, boron trifluoride", "HF, hydrogen fluoride"], "series": [{"series": "on several surfaces: BF₃ binds at X–H and loses F as HF", "what_changes": "the surface", "here": "hydroxylated α-Al₂O₃(0001), with 15.3 bridging OH per nm²"}, {"series": "on hydroxylated α-Al₂O₃(0001), with 15.3 bridging OH per nm²: BL₃ binds at O–H and loses L as HL", "what_changes": "the ligand L", "here": "F"}], "method": {"slab": "The slab was cut from the bulk crystal, with 4 Al–O₃–Al layers, of which the lowest is held. Each outer Al was replaced by three H. Its back is bare and relaxed. The cell has r²SCAN+rVV10's own lattice constants. For this record DFT relaxed all but the 35 held atoms of the slab's 154 (Al₄₉H₂₁O₈₄), in a periodic cell of 12.58 by 12.58 Å at 120° (1.37 nm²) that is 22.5 Å high. Any DFT that went into making the slab beforehand, as for its lattice constants, was done in our DFT code, another plane-wave PAW code.", "dft": "Plane-wave PAW DFT in VASP 6.6.1, with a cutoff of 500 eV, the Γ point alone, Gaussian smearing of 0.01 eV and a dipole correction. Each gas is one molecule in a box, at the same cutoff. The PAW datasets are VASP's Al, B_GW, F_GW_new, H_GW and O_GW_new, whose projectors are applied in real space on slabs. Structures were converged on r²SCAN+rVV10's own forces, to 0.03 eV/Å unless a doubt says otherwise, by our optimiser, in which a learned potential only chooses the next point. Each energy is then a single point from a fresh start, with its total moment held at a whole number. Where a closed shell on a slab had orbitals that polarise easily, or a narrow gap, a start with opposed moments was tried too, and a triplet if that won, if the gap was narrow or, in r²SCAN+rVV10, if one atom had filled and empty levels close together. A molecule with a small gap was tried at other total moments. Other methods began from r²SCAN+rVV10's moments, and on a slab kept an open shell's total. The lowest state is given, and that search can miss a lower one. The values in HSE06-D3(BJ), rev-vdW-DF2 and RPBE are such single points on r²SCAN+rVV10's structures, and not those methods' own minima or saddles. RPBE has no dispersion term, so can put a state that dispersion binds, as it does a large adsorbed molecule, far too high. Short launches in RPBE start each run, seed its spins, and print the charges of r²SCAN+rVV10's orbitals, which they then hold still. Their energies and forces, of which VASP can warn, aren't used.", "search": "Paths were searched with the potential PET-MAD (PET-MAD-S 1.6, learned from r²SCAN without spin), with D3(BJ) added. From 18 choices of reacting atoms it relaxed 201 poses with the bonds half made, tried to climb from 23 of them to saddles, and drove the bonds from 20 other starts, and found 24 paths, repeats included. The choices were of these sorts: at an OH bonded to two Al, with that group's own hydrogen; at an OH bonded to two Al, with the proton of a neighbour, an OH bonded to two Al. A second learned potential made 138 further searches for saddles and relaxed 200 poses of the adsorbed gas. 3 of the lowest paths were then tried in DFT. Each saddle has a negative curvature in DFT, and was followed down on both sides. A lower path, or another reaction altogether, may exist. Any barrier between the gas and the path's start wasn't searched for in DFT.", "zero_point_terms": "They are harmonic, from the vibrations of 11 atoms at and around the reacting bonds, with all the others held. Each is for r²SCAN+rVV10's own states, and needn't suit a method whose value is between others. DFT's are from central differences of 0.03 Å, which soften the turning of an X–H, so that a free H₂'s or HF's reads up to about 200i cm⁻¹. "}, "known_errors": ["This sort of step missed our check against measurements. Against 4 measured apparent activation energies, of silanes with silica's OH and of water with Al–CH₃, with zero-point terms added, r²SCAN+rVV10 was off by 0.27 eV on average (31% of their mean size), and too low in 2. On the same structures the error was 0.26 eV (30%) in HSE06-D3(BJ), 0.28 eV (33%) in rev-vdW-DF2, 0.48 eV (56%) in RPBE. Of 5 differences over 0.3 eV between those cases, r²SCAN+rVV10 had the right sign in 3, and was off by 0.45 eV (55%) on average. One reference was measured in supercritical CO₂, and one is our slope through two measured rates. No barrier of a metal precursor, or on a nitride, was checked. As a rough test of energies, one molecule's ligand exchanges in r²SCAN+rVV10 released this share of a whole cycle's measured heat, which includes the film's condensation: 72% for Al₂O₃. These checks, and any counts of repeated searches, are from calculations in our DFT code, another code. On our DFT code's structures for 81 cases, VASP's barriers and energies differed from that code's by a mean 0.016 eV in r²SCAN+rVV10 (1.4% of their mean size), by 0.009 eV or less in HSE06-D3(BJ) and RPBE (under 1%), and by 0.031 eV in rev-vdW-DF2 (3%). In the 38 quickest of 64 cases that were repeated whole, r²SCAN+rVV10's values differed by a median 0.013 eV (1%). But three of those searches ended with another path or site, and had values up to fourfold, or 1.5 eV, apart.", "In 97 random steps of this kind, searched with one potential, a second search with twice the tries found a path more than 0.1 eV lower, or one with no barrier, in 16, where barriers averaged 0.9 eV. Three slower ones hadn't ended, and neither search can find a mechanism that wasn't among its routes.", "In our DFT code, a finer k-mesh moved barriers and reaction energies by under 0.01 eV on average (under 1%), and by 0.17 eV at most.", "Energies are electronic ones, extrapolated to no smearing, with no zero-point, thermal or entropy terms and no spin–orbit coupling. They hold for this slab and coverage, and the slab's size wasn't varied for this case."], "doubts": ["Some of these results are doubtful; see the notes after them."], "reacting_bonds": {"site_and_mechanism": "at an OH bonded to two Al, with the proton of a neighbour, an OH bonded to two Al", "bonds_to_form": ["H151–F157", "B155–O114"], "bonds_to_break": ["O128–H151"], "pairs_that_the_search_drew_together": ["H135–O128"], "bonds_free_to_break_or_stay": ["B155–F157", "O114–H135"]}, "outcome": "Two saddles were found on the path. The path's largest rise is from the adsorbed complex to the products apart.", "values": [{"quantity": "barrier", "definition": "The energy of saddle 1 less that of the adsorbed complex. It's the path's largest rise from a minimum to a later saddle. The path itself starts 1.07 eV above the latter, and no barrier between those two was calculated.", "eV": {"r²SCAN+rVV10": 1.26, "HSE06-D3(BJ)": 1.25, "rev-vdW-DF2": 1.23, "RPBE": 1.18}, "agreement": "The slab's 3 methods with dispersion span 0.03 eV, or 2% of r²SCAN+rVV10's value.", "zero_point_term_to_add_eV": {"r²SCAN+rVV10": -0.11}}, {"quantity": "saddle's energy from the gas", "definition": "The energy of saddle 1 less that of the reactants apart. It's negative where the saddle lies below the gas's level.", "eV": {"r²SCAN+rVV10": -0.3, "HSE06-D3(BJ)": -0.24, "rev-vdW-DF2": -0.18, "RPBE": 0.59}, "agreement": "The slab's 3 methods with dispersion agree on the sign, and span 0.12 eV, or 40% of r²SCAN+rVV10's value. RPBE, without dispersion, has the opposite sign to r²SCAN+rVV10.", "zero_point_term_to_add_eV": {"r²SCAN+rVV10": -0.07}}, {"quantity": "reverse barrier, out of an earlier well", "definition": "The energy of saddle 1 less that of intermediate 1. It's the largest such rise on the way back from the path's end. Intermediate 1 comes before the step's own change is complete, and from the path's end back to it the largest rise is only 0.01 eV in r²SCAN+rVV10.", "eV": {"r²SCAN+rVV10": 0.95, "HSE06-D3(BJ)": 0.92, "rev-vdW-DF2": 0.94, "RPBE": 0.78}, "agreement": "The slab's 3 methods with dispersion span 0.03 eV, or 3% of r²SCAN+rVV10's value.", "zero_point_term_to_add_eV": {"r²SCAN+rVV10": -0.1}}, {"quantity": "largest rise", "definition": "Each method's own largest rise from one state to a later one, between the reactants and the products, among the states that it calculated. In r²SCAN+rVV10 it's from the adsorbed complex to the products apart.", "eV": {"r²SCAN+rVV10": 1.39, "HSE06-D3(BJ)": 1.31, "rev-vdW-DF2": 1.26, "RPBE": 1.18}, "agreement": "The slab's 3 methods with dispersion span 0.13 eV, or 9% of r²SCAN+rVV10's value.", "zero_point_term_to_add_eV": {"r²SCAN+rVV10": -0.12}}, {"quantity": "adsorption energy", "definition": "The energy of the adsorbed complex less that of the reactants apart. It's negative where the gas binds, before it reacts. Places near the reacting sites were searched, and DFT also began from the lowest pose of a separate search over the whole face.", "eV": {"r²SCAN+rVV10": -1.56, "HSE06-D3(BJ)": -1.49, "rev-vdW-DF2": -1.41, "RPBE": -0.58}, "agreement": "The slab's 3 methods with dispersion agree on the sign, and span 0.15 eV, or 10% of r²SCAN+rVV10's value. RPBE, without dispersion, has the same sign as r²SCAN+rVV10.", "zero_point_term_to_add_eV": {"r²SCAN+rVV10": 0.04}}, {"quantity": "reaction energy", "definition": "The energy of the products apart less that of the reactants apart. It's negative where the step releases energy. The surface after was relaxed from this path's end, and may not be in its lowest form.", "eV": {"r²SCAN+rVV10": -0.17, "HSE06-D3(BJ)": -0.17, "rev-vdW-DF2": -0.15, "RPBE": 0.22}, "agreement": "The slab's 3 methods with dispersion agree on the sign, and span 0.02 eV, or 12% of r²SCAN+rVV10's value. RPBE, without dispersion, has the opposite sign to r²SCAN+rVV10.", "zero_point_term_to_add_eV": {"r²SCAN+rVV10": -0.08}}, {"quantity": "reaction energy before anything leaves", "definition": "The energy of the path's end less that of the reactants apart.", "eV": {"r²SCAN+rVV10": -0.96, "HSE06-D3(BJ)": -0.83, "rev-vdW-DF2": -0.84, "RPBE": -0.05}, "agreement": "The slab's 3 methods with dispersion agree on the sign, and span 0.13 eV, or 14% of r²SCAN+rVV10's value. RPBE, without dispersion, has the same sign as r²SCAN+rVV10.", "zero_point_term_to_add_eV": {"r²SCAN+rVV10": -0.01}}, {"quantity": "desorption energy of what leaves", "definition": "The energy of the products apart less that of the path's end. It includes the surface's relaxation afterwards, and no barrier to it was searched for.", "eV": {"r²SCAN+rVV10": 0.79, "HSE06-D3(BJ)": 0.66, "rev-vdW-DF2": 0.69, "RPBE": 0.27}, "agreement": "The slab's 3 methods with dispersion agree on the sign, and span 0.13 eV, or 16% of r²SCAN+rVV10's value. RPBE, without dispersion, has the same sign as r²SCAN+rVV10.", "zero_point_term_to_add_eV": {"r²SCAN+rVV10": -0.07}}], "rate_constants": {"about": "log₁₀ of rates in s⁻¹ over one saddle at one site, by harmonic transition-state theory. Each takes its method's energies, and r²SCAN+rVV10's quantum vibrations of the atoms that the zero-point terms cover, with those under 50 cm⁻¹ raised to that. The spread is that of the methods with dispersion. It isn't the whole error, since tunnelling, other paths, anharmonic motion and the other atoms' entropy are left out. None is given where a barrier is too low for the theory, or from a molecule that the method binds by under 3kT. They haven't been checked against measurements, and aren't rates of growth or etching.", "tables": [{"of": "From the gas over saddle 1. It's for a free site and an ideal gas at 1 Torr, and holds while adsorbed molecules mostly desorb again. None is given where they would mostly fill the site. The products lie above this saddle, so the whole step can be far slower.", "rates": [{"celsius": 300, "log10_per_second": {"r²SCAN+rVV10": null, "HSE06-D3(BJ)": null, "rev-vdW-DF2": 2.9, "RPBE": -3.9}}, {"celsius": 400, "log10_per_second": {"r²SCAN+rVV10": 3.6, "HSE06-D3(BJ)": 3.1, "rev-vdW-DF2": 2.6, "RPBE": -3.2}, "spread_in_decades": 1.0}]}, {"of": "From the adsorbed complex over saddle 1. The molecule can desorb instead, so this doesn't rank gases by how readily they react. The products lie above this saddle, so the whole step can be far slower. ", "rates": [{"celsius": 100, "log10_per_second": {"r²SCAN+rVV10": -2.7, "HSE06-D3(BJ)": -2.5, "rev-vdW-DF2": -2.2, "RPBE": -1.5}, "spread_in_decades": 0.5}, {"celsius": 200, "log10_per_second": {"r²SCAN+rVV10": 0.7, "HSE06-D3(BJ)": 0.8, "rev-vdW-DF2": 1.0, "RPBE": 1.6}, "spread_in_decades": 0.3}, {"celsius": 300, "log10_per_second": {"r²SCAN+rVV10": 2.8, "HSE06-D3(BJ)": 2.9, "rev-vdW-DF2": 3.1, "RPBE": 3.6}, "spread_in_decades": 0.3}, {"celsius": 400, "log10_per_second": {"r²SCAN+rVV10": 4.4, "HSE06-D3(BJ)": 4.5, "rev-vdW-DF2": 4.6, "RPBE": 5.0}, "spread_in_decades": 0.2}]}, {"of": "Backwards from intermediate 1 over saddle 1.", "rates": [{"celsius": 100, "log10_per_second": {"r²SCAN+rVV10": 1.4, "HSE06-D3(BJ)": 1.9, "rev-vdW-DF2": 1.6, "RPBE": 3.7}, "spread_in_decades": 0.5}, {"celsius": 200, "log10_per_second": {"r²SCAN+rVV10": 3.9, "HSE06-D3(BJ)": 4.3, "rev-vdW-DF2": 4.1, "RPBE": 5.7}, "spread_in_decades": 0.4}, {"celsius": 300, "log10_per_second": {"r²SCAN+rVV10": 5.6, "HSE06-D3(BJ)": 5.9, "rev-vdW-DF2": 5.7, "RPBE": 7.0}, "spread_in_decades": 0.3}, {"celsius": 400, "log10_per_second": {"r²SCAN+rVV10": 6.7, "HSE06-D3(BJ)": 7.0, "rev-vdW-DF2": 6.8, "RPBE": 8.0}, "spread_in_decades": 0.3}]}]}, "notes": ["A separate search over sites and conformers found no product of this equation alone that lies more than 0.05 eV below this path's.", "HSE06-D3(BJ)'s exact exchange is on VASP's coarser grid (PRECFOCK = Fast). "], "states": {"about": "All of these are r²SCAN+rVV10's, unless a key names another method. An atom's number is its place in the cell, and a bonded neighbour is any atom within about 1.3 times the sum of the covalent radii, which at a saddle can be a mere contact. Energies count from the surface before the step, with any arriving gas far away. An imaginary wavenumber is from DFT's curvature along a direction that the optimiser's model gave, so its size is roughly a lower limit. Stiff vibrations are the harmonic ones above 1300 cm⁻¹, of the atoms around the reacting bonds alone. A slab's gap and edges are those of the whole thin slab at its k-points, surface states and underside included, so they aren't the material's own. Where a molecule has no bound empty level, its LUMO is a state of its box. The dipole is the whole cell's, and is positive where its positive end is on top. Bader's charges are from VASP's smooth valence density, in basins that critic2 found, and in tests lay up to 0.23 e from those of our DFT code (about 6% of Si's, and 10% of H's). ", "in_order": [{"state": "the surface before the step", "is": "a minimum", "lengths_Å": {"O128–H151": 0.97, "H135–O128": 2.26, "O114–H135": 0.96}, "stiff_vibrations_per_cm": [3583, 3806], "bonded_neighbours_Å": {"O114": "H135 0.96, Al110 1.83, Al100 1.94", "O128": "H151 0.97, Al109 1.82, Al100 1.92", "H135": "O114 0.96", "H151": "O128 0.97"}, "bader_charges_e": {"O114": -1.46, "O128": -1.52, "H135": 0.62, "H151": 0.67}, "gap_eV": {"r²SCAN+rVV10": 4.98, "HSE06-D3(BJ)": 5.65}, "band_edges_from_the_vacuum_eV": {"r²SCAN+rVV10": {"highest_filled": -5.57, "lowest_empty": -0.59}, "HSE06-D3(BJ)": {"highest_filled": -6.33, "lowest_empty": -0.68}}, "dipole_e_Å": 0.84}, {"state": "the arriving gas", "is": "a molecule of BF₃", "lengths_Å": {"B155–F157": 1.31}, "stiff_vibrations_per_cm": [1435, 1436], "bonded_neighbours_Å": {"B155": "F156 1.31, F157 1.31, F158 1.31", "F157": "B155 1.31"}, "bader_charges_e": {"B155": 2.48, "F157": -0.83}, "homo_lumo_gap_eV": {"r²SCAN+rVV10": 10.2, "HSE06-D3(BJ)": 11.22}}, {"state": "the adsorbed complex", "is": "a minimum off the path, the lowest that was found with the gas whole, which may lie at another site", "energy_eV": -1.56, "lengths_Å": {"B155–F157": 1.39, "B155–O132": 1.54, "B155–H148": 2.03}, "stiff_vibrations_per_cm": [3592, 3820], "bonded_neighbours_Å": {"O132": "H148 1.00, B155 1.54, Al106 1.93, Al104 2.26", "H148": "O132 1.00", "B155": "F158 1.38, F157 1.39, F156 1.40, O132 1.54", "F157": "B155 1.39"}, "bader_charges_e": {"O132": -1.55, "H148": 0.7, "B155": 2.48, "F157": -0.85, "sum over the atoms from the gas": -0.08}, "gap_eV": {"r²SCAN+rVV10": 5.4, "HSE06-D3(BJ)": 6.16}, "dipole_e_Å": 0.19, "other_bonds_since_the_reactants": "O132–B155 formed"}, {"state": "the path's start", "is": "a minimum", "energy_eV": -0.49, "lengths_Å": {"H151–F157": 2.47, "B155–O114": 1.53, "O128–H151": 0.97, "H135–O128": 1.6, "B155–F157": 1.41, "O114–H135": 1.01}, "other_bonds_since_the_reactants": "Al100–O114 parted"}, {"state": "saddle 1", "is": "a saddle", "energy_eV": -0.3, "lengths_Å": {"H151–F157": 2.21, "B155–O114": 1.5, "O128–H151": 0.97, "H135–O128": 1.19, "B155–F157": 1.43, "O114–H135": 1.25}, "angles_deg": {"O128–H151–F157": 121, "B155–F157–H151": 100, "F157–B155–O114": 106, "H135–O114–B155": 97}, "imaginary_wavenumber_per_cm": 632, "stiff_vibrations_per_cm": [1530, 1715, 3692], "bonded_neighbours_Å": {"O114": "H135 1.25, B155 1.50, Al110 1.86, Al100 2.12", "O128": "H151 0.97, H135 1.19, Al109 1.89, Al100 2.23", "H135": "O128 1.19, O114 1.25", "H151": "O128 0.97", "B155": "F156 1.39, F158 1.39, F157 1.43, O114 1.50", "F157": "B155 1.43"}, "bader_charges_e": {"O114": -1.57, "O128": -1.4, "H135": 0.64, "H151": 0.65, "B155": 2.48, "F157": -0.85}, "gap_eV": {"r²SCAN+rVV10": 5.4, "HSE06-D3(BJ)": 6.22}, "dipole_e_Å": 0.04}, {"state": "intermediate 1", "is": "a minimum", "energy_eV": -1.26, "lengths_Å": {"H151–F157": 1.64, "B155–O114": 1.44, "O128–H151": 0.99, "H135–O128": 1.0, "B155–F157": 1.48, "O114–H135": 2.72}, "stiff_vibrations_per_cm": [1669, 3149, 3252], "bonded_neighbours_Å": {"O114": "B155 1.44, Al110 1.82, Al100 1.94", "O128": "H151 0.99, H135 1.00, Al109 1.92, Al100 2.18", "H135": "O128 1.00", "H151": "O128 0.99", "B155": "F158 1.40, F156 1.40, F157 1.48, O114 1.44", "F157": "B155 1.48"}, "bader_charges_e": {"O114": -1.65, "O128": -1.48, "H135": 0.72, "H151": 0.72, "B155": 2.48, "F157": -0.84}, "gap_eV": {"r²SCAN+rVV10": 5.4, "HSE06-D3(BJ)": 6.2}, "dipole_e_Å": 0.11}, {"state": "saddle 2", "is": "a saddle", "energy_eV": -0.94, "lengths_Å": {"H151–F157": 1.08, "B155–O114": 1.36, "O128–H151": 1.26, "H135–O128": 0.99, "B155–F157": 2.07, "O114–H135": 2.74}, "angles_deg": {"O128–H151–F157": 169, "B155–F157–H151": 94, "F157–B155–O114": 100, "H135–O114–B155": 98}, "stiff_vibrations_per_cm": [1367, 1478, 1686, 3400], "bonded_neighbours_Å": {"O114": "B155 1.36, Al110 1.84, Al100 2.00", "O128": "H135 0.99, Al109 1.85, Al100 2.00", "H135": "O128 0.99", "H151": "F157 1.08", "B155": "F158 1.34, F156 1.35, O114 1.36", "F157": "H151 1.08"}, "bader_charges_e": {"O114": -1.65, "O128": -1.48, "H135": 0.69, "H151": 0.71, "B155": 2.45, "F157": -0.79}, "gap_eV": {"r²SCAN+rVV10": 5.38, "HSE06-D3(BJ)": 6.16}, "dipole_e_Å": 0.16}, {"state": "the path's end", "is": "a minimum", "energy_eV": -0.96, "lengths_Å": {"H151–F157": 1.02, "B155–O114": 1.34, "O128–H151": 1.36, "H135–O128": 0.98, "B155–F157": 2.42, "O114–H135": 2.74}, "stiff_vibrations_per_cm": [1347, 1411, 2239, 3447], "bonded_neighbours_Å": {"O114": "B155 1.34, Al110 1.85, Al100 2.03", "O128": "H135 0.98, Al109 1.85, Al100 1.97", "H135": "O128 0.98", "H151": "F157 1.02", "B155": "F158 1.33, F156 1.34, O114 1.34", "F157": "H151 1.02"}, "bader_charges_e": {"O114": -1.64, "O128": -1.49, "H135": 0.69, "H151": 0.73, "B155": 2.45, "F157": -0.8}, "gap_eV": {"r²SCAN+rVV10": 5.38, "HSE06-D3(BJ)": 6.15}, "dipole_e_Å": 0.17}, {"state": "the surface after the step", "is": "a minimum", "lengths_Å": {"B155–O114": 1.33, "H135–O128": 0.97, "O114–H135": 2.72}, "stiff_vibrations_per_cm": [1470, 3576], "bonded_neighbours_Å": {"O114": "B155 1.33, Al110 1.85, Al100 2.04", "O128": "H135 0.97, Al109 1.82, Al100 1.91", "H135": "O128 0.97", "B155": "O114 1.33, F156 1.34, F158 1.35"}, "bader_charges_e": {"O114": -1.63, "O128": -1.51, "H135": 0.67, "B155": 2.44}, "gap_eV": {"r²SCAN+rVV10": 5.22, "HSE06-D3(BJ)": 5.94}, "band_edges_from_the_vacuum_eV": {"r²SCAN+rVV10": {"highest_filled": -6.03, "lowest_empty": -0.81}, "HSE06-D3(BJ)": {"highest_filled": -6.8, "lowest_empty": -0.86}}, "dipole_e_Å": 0.5}, {"state": "the leaving gas", "is": "a molecule of HF", "lengths_Å": {"H151–F157": 0.92}, "stiff_vibrations_per_cm": [4051], "bonded_neighbours_Å": {"H151": "F157 0.92", "F157": "H151 0.92"}, "bader_charges_e": {"H151": 0.75, "F157": -0.75}, "homo_lumo_gap_eV": {"r²SCAN+rVV10": 9.72, "HSE06-D3(BJ)": 10.72}}]}, "structures": {"about": "Positions in Å of the reacting groups and the atoms that hold them, with the vacuum along +z. The slab is periodic in its plane, so two bonded atoms may be printed a cell apart. The minima and saddles are r²SCAN+rVV10's.", "the path's start": "Al100 1.76 5.09 11.26; Al109 3.62 3.11 11.69; Al110 2.73 7.85 11.74; O114 1.85 6.73 13.00; O128 3.10 4.61 12.64; H135 2.61 6.08 13.04; H151 2.60 4.23 13.37; B155 1.60 6.88 14.50; F156 2.79 7.26 15.09; F157 1.23 5.58 14.92; F158 0.58 7.77 14.75", "saddle 1": "Al100 1.70 5.15 11.25; Al109 3.62 3.12 11.70; Al110 2.74 7.79 11.74; O114 1.89 6.56 12.83; O128 3.19 4.59 12.81; H135 2.79 5.70 12.91; H151 2.65 4.18 13.51; B155 1.67 6.70 14.31; F156 2.85 7.12 14.90; F157 1.35 5.40 14.80; F158 0.62 7.56 14.61", "saddle 2": "Al100 1.77 5.19 11.37; Al109 3.60 3.09 11.69; Al110 2.70 7.80 11.72; O114 1.64 6.67 12.71; O128 3.25 4.66 12.62; H135 4.00 5.29 12.60; H151 2.72 4.73 13.76; B155 1.59 6.82 14.06; F156 2.59 7.41 14.75; F157 2.14 4.92 14.66; F158 0.41 6.80 14.71", "the path's end": "Al100 1.78 5.18 11.38; Al109 3.60 3.10 11.69; Al110 2.71 7.80 11.71; O114 1.63 6.69 12.72; O128 3.23 4.66 12.61; H135 3.98 5.29 12.61; H151 2.70 4.61 13.87; B155 1.56 6.89 14.04; F156 2.60 7.35 14.76; F157 2.16 4.64 14.74; F158 0.42 6.79 14.72"}, "notes_on_the_results": {"doubts": ["The path's start lies 1.07 eV above the adsorbed complex. No path up to it was converged, so a higher saddle may lie there. Or a much easier way may start from that complex."]}, "run_times": ["search for the step's paths with the learned potential PET-MAD and D3(BJ) (158 atoms): 3,558 s on 16 vCPUs (Intel Xeon).", "first guesses at the step's saddles with the learned potential PET-MAD and D3(BJ) (158 atoms): 543 s on 16 vCPUs (AMD EPYC).", "searches for saddles and their ends with a learned potential, and not DFT, 3 runs (158 atoms): 14 to 354 s each on one shared H100.", "turning groups about their bonds, with no energies: 3 s on 4 vCPUs (AMD EPYC).", "relaxations with a learned potential, and not DFT, 2 runs (156 to 158 atoms): 32 s each on one shared H100.", "checks of the proposed structures with the learned potential PET-MAD and D3(BJ), 2 runs (158 atoms): 39 to 456 s each on 8 vCPUs (AMD EPYC, Intel Xeon).", "r²SCAN+rVV10 relaxation in VASP, with the learned potential PET-MAD choosing the steps (154 atoms): 700 s on 16 vCPUs (AMD EPYC).", "r²SCAN+rVV10 single point in VASP, after a rough start in RPBE, 16 runs (154 to 158 atoms): 261 to 586 s each on 32 vCPUs (AMD EPYC, Intel Xeon).", "r²SCAN+rVV10 relaxation of a molecule in VASP, with the learned potential PET-MAD choosing the steps, 2 runs (2 to 4 atoms): 60 to 272 s each on 8 vCPUs (AMD EPYC).", "r²SCAN+rVV10 single point of a molecule in VASP, after a rough start in RPBE, 2 runs (2 to 4 atoms): 80 to 98 s each on 8 vCPUs (AMD EPYC).", "r²SCAN+rVV10 search for saddles and their ends in VASP, with the learned potential PET-MAD choosing the steps, 3 runs (158 atoms): 4,131 to 5,611 s each on 32 vCPUs (AMD EPYC, Intel Xeon).", "r²SCAN+rVV10 relaxation in VASP, with the learned potential PET-MAD choosing the steps, 10 runs (156 to 158 atoms): 481 to 956 s each on 32 vCPUs (AMD EPYC).", "search for the lowest product with the learned potential PET-MAD and D3(BJ) (158 atoms): 550 s on 16 vCPUs (AMD EPYC).", "rev-vdW-DF2 single point of a molecule in VASP, after a rough start in RPBE, 2 runs (2 to 4 atoms): 30 to 36 s each on 8 vCPUs (AMD EPYC, Intel Xeon).", "RPBE single point of a molecule in VASP, after a rough start in RPBE, 2 runs (2 to 4 atoms): 20 to 25 s each on 8 vCPUs (AMD EPYC).", "HSE06-D3(BJ) single point of a molecule in VASP, after a rough start in RPBE, 2 runs (2 to 4 atoms): 18 to 35 s each on 8 vCPUs (AMD EPYC, Intel Xeon).", "rev-vdW-DF2 single point in VASP, after a rough start in RPBE, 7 runs (154 to 158 atoms): 222 to 363 s each on 16 vCPUs (AMD EPYC, Intel Xeon).", "RPBE single point in VASP, after a rough start in RPBE, 7 runs (154 to 158 atoms): 218 to 436 s each on 16 vCPUs (AMD EPYC, Intel Xeon).", "HSE06-D3(BJ) single point in VASP, after a rough start in RPBE, 7 runs (154 to 158 atoms): 475 to 983 s each on 32 vCPUs (AMD EPYC, Intel Xeon).", "r²SCAN+rVV10 force constants by finite differences in VASP, 7 runs (154 to 158 atoms): 3,226 to 9,655 s each on 32 vCPUs (AMD EPYC, Intel Xeon).", "r²SCAN+rVV10 force constants by finite differences in VASP, 2 runs (2 to 4 atoms): 229 to 719 s each on 8 vCPUs (AMD EPYC, Intel Xeon)."]}